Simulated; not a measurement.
{"formula": "V2Cr3Si3", "space_group": "Ibam", "property": "relaxed structure and formation energy", "method": {"name": "r²SCAN", "program": "dft", "known_error": "On magnetic metals in our tests, it missed measured formation enthalpies by 0.08 eV per atom and volumes by 2% on average."}, "notes": ["A learned potential took the relaxation's first steps, and DFT finished it. No distortion of lower symmetry was looked for, except any that an order of spins or orbitals brings, so the crystal may be unstable against one.", "The hull is built from a list of measured and predicted phases of these elements, in the same method. Most of those were relaxed by a learned potential and then loosely by DFT, which in a few left the potential's cell as it was.", "In our tests the cohesive energies of 22 transition metals missed by 0.4 eV per atom on average, and a compound carries its elements' errors in proportion.", "The states at the Fermi level are averaged over about 0.1 eV.", "A label such as Cr1 counts that element's sites, in the structure's order.", "The formation energy is relative to bcc V, antiferromagnetic bcc Cr and diamond Si.", "Our list of phases has no other structure of this formula, so none was compared.", "The relaxed crystal is itself among the listed phases, one from the Materials Project.", "r²SCAN puts the magnetic metals Cr, Fe and Co too low in energy beside many of their compounds, so one that has been made can seem unstable, most of all where that element is among its competing phases. In our tests, the formation energies of CoSb, Co₂P, Zr₂Co, HfCo₂, FeGe, FeSi and Cr₃Si lay about 0.1 to 0.2 eV per atom above measured ones, but those of Pt's alloys with Cr or Fe (CrPt₃, FePt, FePt₃ and Fe₃Pt) lay about as far below.", "r²SCAN can give a metal moments that are too large, or that the real one lacks, and can choose the wrong order."], "caution": "Some of these results are doubtful; see the notes after them.", "structure": {"cell": {"a": 9.324, "b": 9.311, "c": 4.683}, "sites": [["V", "8j", 0.223, 0.4247, 0], ["Cr", "4a", 0, 0, 0.25], ["Cr", "8j", 0.0744, 0.7267, 0], ["Si", "4b", 0.5, 0, 0.25], ["Si", "8j", 0.1683, 0.1653, 0]], "relaxed_in": "r²SCAN", "before_relaxation": {"source": "a calculated one from the Materials Project", "space_group": "Ibam", "cell": {"a": 9.161, "b": 9.235, "c": 4.659}, "sites": [["V", "8j", 0.2299, 0.4221, 0], ["Cr", "4a", 0, 0, 0.25], ["Cr", "8j", 0.0763, 0.7244, 0], ["Si", "4b", 0.5, 0, 0.25], ["Si", "8j", 0.164, 0.1659, 0]]}}, "values": {"formation_energy_eV_per_atom": -0.369, "energy_above_hull_meV_per_atom": 15, "cohesive_energy_eV_per_atom": 4.6, "band_gap_eV": 0.0, "states_at_fermi_level_per_eV_per_atom": 0.58, "unenhanced_sommerfeld_coefficient_mJ_per_K2_per_mol_of_atoms": 1.36, "density_g_per_cm3": 5.59, "volume_Å3_per_atom": 12.71, "magnetic_order": "antiferromagnetic", "kind_of_order_is_decided_in_this_method": true, "net_moment_μB_per_formula_unit": 0.0, "dimensions_of_bonding": 3, "is_polar": false, "nearest_neighbours_Å": {"Cr–Cr": 2.34, "Si–Si": 2.34, "V–Si": 2.46, "Cr–Si": 2.47}, "neighbours": {"V": "6 Si at 2.46 to 2.69 Å, 7 Cr at 2.64 to 3.13 Å and 2 V at 2.73 Å", "Cr1": "6 Cr (2 at 2.34 and 4 at 2.89 Å), 4 Si at 2.49 Å and 4 V at 2.92 Å", "Cr2": "6 Si at 2.47 to 2.69 Å, 5 V (1 at 2.64 and 4 at 3.06 to 3.13 Å) and 4 Cr (2 at 2.72 and 2 at 2.89 Å)", "Si1": "2 Si at 2.34 Å, 4 V at 2.49 Å and 4 Cr at 2.51 Å", "Si2": "4 V (1 at 2.46, 1 at 2.47 and 2 at 2.69 Å) and 6 Cr at 2.47 to 2.69 Å"}, "lowest_mixture_of_other_formulas": [{"formula": "Cr5Si3", "space_group": "P6_3/mcm", "share_of_atoms": 0.5, "formation_energy_eV_per_atom": -0.216, "structure_is_by_analogy": true}, {"formula": "V4CrSi3", "space_group": "I4/mcm", "share_of_atoms": 0.5, "formation_energy_eV_per_atom": -0.553, "structure_is_by_analogy": true}], "energy_above_that_mixture_meV_per_atom": 15}, "notes_on_the_results": {"notes": ["The Cr₅Si₃ in the mixture lies 29 meV per atom below a measured form, which is in space group I4/mcm (COD 1527284).", "In its magnetic order, a distortion shifts atoms by up to 0.03 Å, which is averaged out in the structure that is given."]}, "run_times": {"relaxation_and_ground_state": ["r²SCAN single point, 3 runs (16 atoms): from 28 s (288 k-points, light settings) to 2.5 min (45 k-points, spin-polarised) on 4 vCPUs (AMD EPYC), summing to 3.5 min.", "r²SCAN single point, 45 runs (spin-polarised): from 16 s (16 atoms, 256 k-points, light settings) to 6.4 min (16 atoms, 540 k-points) on 16 vCPUs, summing to 90 min.", "r²SCAN relaxation, 9 runs (spin-polarised): from 2.9 min (32 atoms, 96 k-points, 7 steps) to 51 min (16 atoms, 180 k-points, 16 steps) on 16 vCPUs (AMD EPYC), summing to 1.8 h.", "r²SCAN relaxation (16 atoms, 192 k-points, spin-polarised, 7 steps): 19 min on 32 vCPUs (Intel Xeon).", "r²SCAN relaxation, with its SCF unconverged, 3 runs (16 atoms, spin-polarised): from 3.9 min (160 k-points, 2 steps) to 6.2 min (192 k-points) on 16 vCPUs (AMD EPYC), summing to 16 min.", "r²SCAN single point with band energies (16 atoms, 540 k-points, bands at 309 k-points, spin-polarised): 3.6 min on 16 vCPUs (AMD EPYC).", "Together these used 69 vCPU-hours."]}}